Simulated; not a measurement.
{"formula": "Mn2Si(P2O7)2", "space_group": "C2/c", "property": "orbital make-up of the electronic states", "method": {"name": "r²SCAN+U (U = 1.7 eV on Mn), with Löwdin's projections of the states", "program": "our DFT code", "known_error": "In our tests on eleven compounds of Cr to Ni, VASP's U, which acts on other orbitals than our DFT code's, gave the d states 1 to 9 points more of the valence edge, in one made the lowest empty state another band's, and moved the d states' centre up by up to 0.4 eV and the anion's p down by up to 0.6 in the five where those were compared, while another choice of orbitals often changes a share by 10 to 60% of itself."}, "notes": ["Our DFT code projects the states on free atoms' orbitals, made orthogonal by Löwdin's method, and our own script averages over energy, so counts and shares are approximate.", "A shell's centre is the mean energy of the middle 80% of its filled states, over all its element's atoms, and its marks are the means around their 10% and 90% points. Its count includes its share of the bonds, so a formally empty shell has one too.", "Energies are from the valence-band top, and states are counted down to −12 eV. A shell may have gaps between its marks, so its centre is a mean and needn't be a level. Weight in a distant band can pull a mark far out, and the centre too.", "The U lowers the filled states of the shell that it acts on and raises the empty ones, so these figures depend on its size.", "The shares of the highest filled and the lowest empty state are means over any states that are degenerate with them. Those within 0.3 eV can differ, since a flatter band nearby can outweigh that state.", "The remaining notes are on the crystal's structure and ground state.", "In our tests on oxides of divalent Mn or Ni, the gap in r²SCAN with a U was mostly too narrow, by up to 1.8 eV.", "r²SCAN+U can choose the wrong magnetic order, or give one to a crystal that really has none."], "caution": "Some of these results are doubtful; see the notes after them.", "values": {"filled_shells": {"Mn 3d": {"electrons_per_atom": 5.1, "centre_eV": -2.03, "lower_mark_eV": -4.9, "upper_mark_eV": -0.3}, "Si 3p": {"electrons_per_atom": 0.8, "centre_eV": -7.89, "lower_mark_eV": -10.6, "upper_mark_eV": -4.5}, "P 3p": {"electrons_per_atom": 1.0, "centre_eV": -6.86, "lower_mark_eV": -9.8, "upper_mark_eV": -3.4}, "O 2p": {"electrons_per_atom": 4.9, "centre_eV": -4.56, "lower_mark_eV": -8.2, "upper_mark_eV": -2.1}}, "shares_within_0.3_eV_of_the_valence_band_top_percent": {"Mn 3d": 61, "O 2p": 31, "P 3p": 2, "the rest": 6}, "shares_within_0.3_eV_of_the_conduction_band_bottom_percent": {"O 2p": 5, "Mn 3d": 1, "P 3p": 1, "Si 3p": 1, "the rest": 92}, "shares_of_the_highest_filled_state_percent": {"Mn 3d": 59, "O 2p": 35, "P 3p": 1, "the rest": 5}, "shares_of_the_lowest_empty_state_percent": {"O 2p": 4, "Mn 3d": 1, "the rest": 95}}, "structure": {"cell": {"a": 17.14, "b": 5.072, "c": 12.411, "beta": 103.35}, "sites": [["Mn", "8f", 0.2461, 0.1544, 0.1313], ["Si", "4e", 0, 0.8511, 0.25], ["P", "8f", 0.1218, 0.3583, 0.6324], ["P", "8f", 0.1338, 0.169, 0.4147], ["O", "8f", 0.0433, 0.3363, 0.6765], ["O", "8f", 0.0636, 0.037, 0.3296], ["O", "8f", 0.0914, 0.2156, 0.5153], ["O", "8f", 0.1393, 0.3591, 0.1177], ["O", "8f", 0.153, 0.426, 0.3697], ["O", "8f", 0.1891, 0.1942, 0.7014], ["O", "8f", 0.2015, 0.0238, 0.9529]], "relaxed_in": "r²SCAN+U (U = 1.7 eV on Mn)", "starting_structure": "a measured one from the Crystallography Open Database"}, "ground_state": {"method": "r²SCAN+U", "program": "our DFT code", "energy_above_hull_meV_per_atom": 0, "magnetic_order": "antiferromagnetic"}, "notes_on_the_results": {"notes": ["What a shell has below the lowest energy that is counted, as in the 2s bands of N, O and F, is left out, so its count can be short. That limit may run through a band here, so the marks and centres of Si 3p may depend on it.", "The rest of the states lies in shells that aren't named, such as most elements' outer s, or in no orbital, as between the atoms. At the conduction-band bottom it is so large that the named shells are a poor description. Most metals' empty p shells aren't projected on, so their neighbours' counts and shares take in part of that weight."]}, "run_times": {"this_property": ["Our DFT code, r²SCAN+U single point with density of states (42 atoms, 75 k-points, 720-point k-mesh for the density of states, spin-polarised): 10 min on 16 vCPUs (AMD EPYC)."]}}